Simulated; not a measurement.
{"formula": "GaAlP2S8", "space_group": "P222", "property": "Raman spectrum", "method": {"name": "harmonic modes at Γ, from force constants by displacements in r²SCAN+rVV10, and Born charges and Raman tensors by perturbation theory in r²SCAN, with Placzek's formula for a powder's areas at 532 nm and 300 K, off resonance", "program": "The DFT code, with our own scripts for the modes, their symmetries and their areas", "known_error": "In our tests on 40 insulators, half of 110 measured Raman lines were met within 1.4%, and nine in ten within 7%; the line of largest area was the one that is measured strongest in 8 of 10 crystals (whose spectra we took from memory), and no efficiency was set against a measured one."}, "notes": ["Strongest means of largest area. Widths aren't calculated, and a narrow line may stand taller.", "Only a few kinds of bond are examined in naming a mode's motion, so it may also stretch others.", "Polar modes are given at their transverse frequencies, with only the Raman area that is scattered within about 15 cm⁻¹ of those. Their longitudinal and oblique waves scatter at other frequencies, and are left out of the lines, the total and the shares.", "Stability away from Γ wasn't calculated.", "The remaining notes are on the crystal's structure and ground state.", "The gap in r²SCAN+rVV10 is typically 20 to 30% too narrow, by our tests."], "caution": "Some of these results are doubtful; see the notes after them.", "structure": {"cell": {"a": 5.649, "b": 5.728, "c": 9.343}, "sites": [["Ga", "1a", 0, 0, 0], ["Al", "1f", 0.5, 0, 0.5], ["P", "1c", 0, 0.5, 0], ["P", "1d", 0, 0, 0.5], ["S", "4u", 0.2128, 0.2781, 0.1168], ["S", "4u", 0.2252, 0.2051, 0.6199]], "relaxed_in": "r²SCAN+rVV10", "starting_structure": "a calculated one, made by putting other elements into a structure from the Materials Project or the Crystallography Open Database and relaxing it with the learned potential PET-OMat"}, "values": {"lines_allowed_by_symmetry": 33, "strongest_line_cm-1": 423, "strongest_line_percent_of_area": 33, "strongest_line_efficiency_1e-9_per_cm_per_sr": 530, "total_efficiency_1e-9_per_cm_per_sr": 1600, "lines": [{"frequency_cm-1": 34, "symmetry": "B3", "area_percent_of_strongest": null, "kinetic_energy_and_motion": "S 75%"}, {"frequency_cm-1": 47, "symmetry": "B2", "area_percent_of_strongest": null, "kinetic_energy_and_motion": "S 61%"}, {"frequency_cm-1": 54, "symmetry": "B1", "area_percent_of_strongest": "<1", "kinetic_energy_and_motion": "S 53%, Ga 28%"}, {"frequency_cm-1": 78, "symmetry": "B3", "area_percent_of_strongest": "<1", "kinetic_energy_and_motion": "S 73%, Ga 22%"}, {"frequency_cm-1": 85, "symmetry": "B2", "area_percent_of_strongest": "<1", "kinetic_energy_and_motion": "S 98%"}, {"frequency_cm-1": 107, "symmetry": "B1", "area_percent_of_strongest": 6, "kinetic_energy_and_motion": "S 57%, Ga 30%"}, {"frequency_cm-1": 112, "symmetry": "B3", "area_percent_of_strongest": 3, "kinetic_energy_and_motion": "S 63%, Ga 22%"}, {"frequency_cm-1": 140, "symmetry": "B1", "area_percent_of_strongest": "<1", "kinetic_energy_and_motion": "S 65%, Al 31%"}, {"frequency_cm-1": 140, "symmetry": "A", "area_percent_of_strongest": 12, "kinetic_energy_and_motion": "S 100%"}, {"frequency_cm-1": 146, "symmetry": "B2", "area_percent_of_strongest": 4, "kinetic_energy_and_motion": "S 69%, Al 27%"}, {"frequency_cm-1": 152, "symmetry": "A", "area_percent_of_strongest": 75, "kinetic_energy_and_motion": "S 100%"}, {"frequency_cm-1": 197, "symmetry": "B3", "area_percent_of_strongest": 13, "kinetic_energy_and_motion": "S 77%, P 18%"}, {"frequency_cm-1": 206, "symmetry": "B1", "area_percent_of_strongest": 4, "kinetic_energy_and_motion": "S 76%, P 19%"}, {"frequency_cm-1": 210, "symmetry": "B2", "area_percent_of_strongest": 2, "kinetic_energy_and_motion": "S 75%, P 21%"}, {"frequency_cm-1": 216, "symmetry": "B1", "area_percent_of_strongest": 1, "kinetic_energy_and_motion": "S 74%, P 22%"}, {"frequency_cm-1": 287, "symmetry": "B2", "area_percent_of_strongest": "<1", "kinetic_energy_and_motion": "Ga 53%, S 42%"}, {"frequency_cm-1": 318, "symmetry": "B1", "area_percent_of_strongest": 3, "kinetic_energy_and_motion": "S 81%, Ga 18%"}, {"frequency_cm-1": 331, "symmetry": "B3", "area_percent_of_strongest": 6, "kinetic_energy_and_motion": "S 78%, Ga 20%"}, {"frequency_cm-1": 341, "symmetry": "B3", "area_percent_of_strongest": 7, "kinetic_energy_and_motion": "S 72%, Al 16%"}, {"frequency_cm-1": 341, "symmetry": "A", "area_percent_of_strongest": 7, "kinetic_energy_and_motion": "S 100%"}, {"frequency_cm-1": 354, "symmetry": "A", "area_percent_of_strongest": 4, "kinetic_energy_and_motion": "S 100%"}, {"frequency_cm-1": 378, "symmetry": "B2", "area_percent_of_strongest": 1, "kinetic_energy_and_motion": "S 71%, P 19%"}, {"frequency_cm-1": 394, "symmetry": "B1", "area_percent_of_strongest": 1, "kinetic_energy_and_motion": "S 51%, Al 38%"}, {"frequency_cm-1": 403, "symmetry": "B2", "area_percent_of_strongest": 1, "kinetic_energy_and_motion": "S 50%, Al 39%"}, {"frequency_cm-1": 423, "symmetry": "A", "area_percent_of_strongest": 100, "kinetic_energy_and_motion": "S 100%"}, {"frequency_cm-1": 426, "symmetry": "A", "area_percent_of_strongest": 44, "kinetic_energy_and_motion": "S 100%"}, {"frequency_cm-1": 451, "symmetry": "B3", "area_percent_of_strongest": "<1", "kinetic_energy_and_motion": "Al 40%, S 32%, P 27%"}, {"frequency_cm-1": 539, "symmetry": "B1", "area_percent_of_strongest": "<1", "kinetic_energy_and_motion": "P 56%, S 42%; stretches P–S"}, {"frequency_cm-1": 557, "symmetry": "B3", "area_percent_of_strongest": 1, "kinetic_energy_and_motion": "P 57%, S 40%; stretches P–S"}, {"frequency_cm-1": 558, "symmetry": "B2", "area_percent_of_strongest": "<1", "kinetic_energy_and_motion": "P 60%, S 35%; stretches P–S"}, {"frequency_cm-1": 570, "symmetry": "B1", "area_percent_of_strongest": "<1", "kinetic_energy_and_motion": "P 48%, S 41%; stretches P–S"}, {"frequency_cm-1": 577, "symmetry": "B2", "area_percent_of_strongest": "<1", "kinetic_energy_and_motion": "P 51%, S 38%; stretches P–S"}, {"frequency_cm-1": 595, "symmetry": "B3", "area_percent_of_strongest": 1, "kinetic_energy_and_motion": "P 45%, Al 28%, S 27%; stretches P–S"}], "optical_modes_by_where_symmetry_allows_them": {"Raman": "6A", "Raman and infrared": "9B1 + 9B2 + 9B3"}, "mean_electronic_permittivity": 3.97}, "ground_state": {"method": "r²SCAN+rVV10", "program": "dft", "energy_above_hull_meV_per_atom": 38, "magnetic_order": "none"}, "notes_on_the_results": {"notes": ["Its lines under 50 cm⁻¹ aren't counted among the strongest, in the shares or in the efficiencies. They lie close to the laser's own line, and their areas go nearly as the inverse square of an unsure frequency. As calculated, and in percent of the strongest line above 50 cm⁻¹, those areas are 16 at 34 and under 1 at 47 cm⁻¹.", "The line at 152 cm⁻¹ is 75% as strong as the strongest, so the calculation's error could make them change places.", "In the vibration at 423 cm⁻¹, with the largest move of an atom taken as 0.1 Å, the first-order changes of length include +0.02 to +0.09 Å for P–S (2.06 Å long) and +0.04 Å for Ga–S (2.27 Å long).", "For the three strongest lines above 50 cm⁻¹, the sites with at least 15% of the kinetic energy are: S1 (97%) in the A line at 423 cm⁻¹; S1 (77%) and S2 (23%) in the A line at 152 cm⁻¹; S2 (97%) in the A line at 426 cm⁻¹. An element's sites are numbered in the structure's order.", "With a least direct gap of only 2.98 eV in r²SCAN+rVV10, the Raman strengths are rough, and in our test a gap of 1.2 eV gave ZnO the wrong strongest line. They grow fast as a gap narrows, so any error in the gap shows in them, and a laser of 2.33 eV that is near the real gap, or above it, gives other strengths, by resonance.", "The remaining notes are on the crystal's structure and ground state.", "The crystal's relaxation moved far from the starting structure."]}, "run_times": {"this_property": ["r²SCAN+rVV10 finite-difference Γ-point phonons with their ground state (12 atoms, 75 k-points): 77 s on 16 vCPUs (AMD EPYC).", "r²SCAN DFPT permittivity and Born charges with their ground state (12 atoms, 75 k-points, further k-points of its own for the field's response): 16 s on 16 vCPUs (AMD EPYC).", "r²SCAN DFPT Raman tensors and χ⁽²⁾ with their ground state (12 atoms, 48 k-points, further k-points of its own for the field's response): 54 s on 16 vCPUs (Intel Xeon).", "Together these used 39 vCPU-minutes."]}}